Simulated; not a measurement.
{"formula": "ScCuSi", "space_group": "Pnma", "property": "orbital make-up of the electronic states", "method": {"name": "r²SCAN, with Löwdin's projections of the states", "program": "our DFT code", "known_error": "In our tests on 61 crystals, our DFT code and VASP agreed within 0.05 eV on a centre and 1 point on a share nine times in ten, but another choice of orbitals often changes a share by 10 to 60% of itself, and typically moves a centre by 0.1 eV, or by 0.3 for an early metal's d and 0.7 for a metal's p."}, "notes": ["Our DFT code projects the states on free atoms' orbitals, made orthogonal by Löwdin's method, and our own script averages over energy, so counts and shares are approximate.", "A shell's centre is the mean energy of the middle 80% of its filled states, over all its element's atoms, and its marks are the means around their 10% and 90% points. Its count includes its share of the bonds, so a formally empty shell has one too.", "Energies are from the Fermi level, and states are counted down to −12 eV, or −17 for Sc 3d and Si 3p. A shell may have gaps between its marks, so its centre is a mean and needn't be a level. Weight in a distant band can pull a mark far out, and the centre too.", "Densities of states are of both spins, and are converged to about 5%, except beside narrow peaks and in dips. Those at the Fermi level are averaged over about 0.1 eV, so beside a steep edge they take in its tail.", "The rest of the states lies in shells that aren't named, such as most elements' outer s, or in no orbital, as between the atoms. Most metals' empty p shells aren't projected on, so their neighbours' counts and shares take in part of that weight.", "The d shell of Sc is wide enough to take in part of the neighbours' states, so its weight in the filled states and at the Fermi level can be too high."], "values": {"filled_shells": {"Sc 3d": {"electrons_per_atom": 1.9, "centre_eV": -2.26, "lower_mark_eV": -6.5, "upper_mark_eV": -0.4}, "Cu 3d": {"electrons_per_atom": 9.7, "centre_eV": -3.8, "lower_mark_eV": -4.7, "upper_mark_eV": -2.6}, "Si 3p": {"electrons_per_atom": 3.5, "centre_eV": -3.08, "lower_mark_eV": -5.6, "upper_mark_eV": -0.9}}, "states_at_the_fermi_level_per_eV_per_atom": 0.3, "mean_states_per_eV_per_atom_in_ranges_from_the_fermi_level": {"−1.5 to 0 eV": 0.5, "−0.3 to 0 eV": 0.31, "0 to 0.3 eV": 0.3, "0 to 1.5 eV": 0.47}, "shares_at_the_fermi_level_percent": {"Sc 3d": 64, "Si 3p": 15, "Cu 3d": 8, "the rest": 13}, "states_at_the_fermi_level_per_eV_per_atom_of_its_element": {"Sc 3d": 0.57, "Cu 3d": 0.071, "Si 3p": 0.13}}, "structure": {"cell": {"a": 6.553, "b": 3.972, "c": 7.163}, "sites": [["Sc", "4c", 0.0065, 0.25, 0.197], ["Cu", "4c", 0.1593, 0.25, 0.5681], ["Si", "4c", 0.2739, 0.25, 0.8938]], "relaxed_in": "r²SCAN", "starting_structure": "a calculated one from the Materials Project"}, "ground_state": {"method": "r²SCAN", "program": "our DFT code", "energy_above_hull_meV_per_atom": 0, "magnetic_order": "none"}, "notes_on_the_results": {"notes": ["Within 1.5 eV of the Fermi level the density of states, per eV and atom and averaged over about 0.1 eV, is highest (0.79) at −1.40 eV. Within 1.5 eV of the Fermi level it is lowest (0.26) at +0.10 eV."]}, "run_times": {"this_property": ["Our DFT code, r²SCAN single point with density of states (12 atoms, 270 k-points, 1,530-point k-mesh for the density of states): 23 s on 16 vCPUs (AMD EPYC)."]}}